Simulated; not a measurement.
{"formula": "Al2O3", "space_group": "R-3c", "property": "point defect", "of": {"defect": "Mg on Al's site"}, "method": {"name": "HSE06 supercell at one k-point, with the atoms relaxed from where r²SCAN left them after a search in PBEsol, and corrected for its size, with r²SCAN's changes of energy in a larger supercell of 190 atoms", "program": "VASP 6.6.1, with our DFT code for the band gap and the permittivities, and pydefect 0.10.1 for the correction", "known_error": "Only two deep acceptors' levels were checked, which were 0.06 and 0.13 eV deeper than measured; it binds localised holes less deeply than our study in r²SCAN, by up to 2 eV in the widest gaps; those tests had no larger supercell and no relaxation in the hybrid."}, "notes": ["Charges from +3 to −1 were calculated, in a supercell of 80 atoms whose images lie 9.5 Å apart. There, at one mean-value k-point, away from Γ, VASP relaxed 29 defect structures with PBEsol, and then, with r²SCAN, the best at each charge that the defect held. A relaxation stops, often at its first step in the second functional, once it is predicted to gain under 4 meV more in the first or 8 meV in the second, and that gain is counted. One that runs out of steps may have up to 50 meV left. The size correction (after Kumagai and Oba) uses a static permittivity of 9.3 to 11.3 by axis.", "This Mg has no valence electron left to give once the defect's charge is −1, so at +1 the further holes are on the host's atoms, some of which may have formed a new bond. Only the nearest neighbours are listed, so longer bonds may be left out.", "The remaining notes are on the crystal's structure and ground state.", "The gap in r²SCAN is typically 20 to 30% too narrow, by our tests."], "caution": "Some of these results are doubtful; see the notes after them.", "values": {"host_band_gap_eV": 8.09, "stable_charges": [1, 0, -1], "further_charges_may_be_stable": true, "transition_levels": [{"charges": "+1/0", "above_valence_band_eV": 0.4, "below_conduction_band_eV": 7.69}, {"charges": "0/-1", "above_valence_band_eV": 0.72, "below_conduction_band_eV": 7.38}], "capture_of_a_carrier": {"charge_before": 0, "captures": "electron", "zero_phonon_line_eV": 7.38, "relaxation_energy_eV": 1.39, "mean_phonon_energy_meV": 76, "huang_rhys_factor": 18.4, "classical_barrier_to_nonradiative_capture_eV": 6.43, "emission_peak_if_radiative_eV": 5.98, "emission_width_at_300_K_eV": 0.81}}, "measured": ["Measured on Al2O3 (sapphire, R-3c): defect level above the valence band 0.7 eV (single crystal, for Mg, 220 to 300 K, acceptor, thermal energy to free trapped hole, compensated crystals after UV excitation, thermal recombination kinetics)."], "structure": {"cell": {"a": 4.759, "c": 12.995}, "sites": [["Al", "12c", 0, 0, 0.1481], ["O", "18e", 0.3064, 0, 0.25]], "relaxed_in": "r²SCAN", "starting_structure": "a measured one from the Crystallography Open Database"}, "ground_state": {"method": "r²SCAN", "program": "our DFT code", "energy_above_hull_meV_per_atom": 0, "magnetic_order": "none"}, "notes_on_the_results": {"notes": ["VASP then relaxed the perfect cell and six of the defect's structures in HSE06, on the same lattice. The perfect cell's atoms hardly moved. The valence-band top is the perfect cell's highest level, moved by r²SCAN's step from its k-point to the true top, and the gap of 8.1 eV is HSE06's by our DFT code.", "With r²SCAN, VASP also relaxed the states that are stable or nearly so in a larger supercell, of 190 atoms whose images lie 12.7 Å apart, and corrected them likewise. That changed their energies by −0.02 eV at 0 and −0.02 eV at −1. HSE06 wasn't run in that cell, and its energies at those charges are given the same changes.", "As the Fermi level rises through the gap, the defect's charge goes from +1 to 0, then −1. (+1/0) lies 0.40 eV above the valence-band top and 7.69 eV below the conduction-band bottom. (0/−1) lies 0.72 eV above the valence-band top and 7.38 eV below the conduction-band bottom.", "Counting from the valence-band top, the study from r²SCAN's energies, in the same gap, has (0/−1) at 1.60 eV. That study's energy at a charge of 0 isn't plain r²SCAN's, whose self-interaction tends to spread a carrier. The trapped hole's energy is taken from its orbital, as calculated in the same structure without that carrier.", "At a charge of −1, it has 6 O at 1.94 to 2.08 Å, where Al had 6 O at 1.86 to 1.97 Å. At a charge of 0, with one unpaired electron and 70% of the atoms' spin on one O, it has 6 O at 1.90 to 2.30 Å, where Al had 6 O at 1.86 to 1.97 Å. At a charge of +1, it has 6 O at 1.86 to 2.20 Å, where Al had 6 O at 1.86 to 1.97 Å, and one O atom has moved 0.8 Å off its site.", "The defect's own relaxation in HSE06 gained 0.28 eV at +3, 0.10 eV at +2, 0.03 eV at +1, 0.01 eV at 0 and 0.00 eV at −1. With self-interaction taken out, the study in r²SCAN traps a hole 1.60 eV from the valence-band top, at a charge of 0. Methods can differ by half an eV or more on such a carrier, even on one structure.", "At a charge of 0 the defect can capture an electron from the conduction-band bottom, which frees 7.38 eV. The atoms then move, by 1.5 amu^½ Å in mass-weighted distance, and give 1.39 eV to phonons, so the emission peaks at 5.98 eV. Of that relaxation, 0.44 eV is the correction for the cell's size, mostly for the ions' polarisation beyond it. The motion and its forces are only those within the cell. By the forces that set off that motion, the phonons' mean energy is 76 meV, and so the Huang–Rhys factor is 18. That makes the band 0.77 eV wide at half its height in the cold, and 0.81 eV at 300 K. The two states' parabolas cross 6.4 eV up, which is the classical barrier to capture without light. Any error in HSE06's gap passes into these energies. Stiff modes rule the phonons' mean energy, so the Huang–Rhys factor is a lower bound. In our one test, HSE06 put the emission of C in GaN 0.6 eV too low.", "No starting structure put a second hole into the first one's distortion, so a state with two may lie lower than any here, which would deepen its level or add one.", "In the study in r²SCAN, the last hole at a charge of +1 is bound hardly more deeply, if at all, than one that traps itself in the perfect crystal, which gains 0.81 eV with its self-interaction avoided. So it may belong or pass to the host, and that charge may not be stable. HSE06 often makes so wide a gap too narrow, by a few tenths of an eV or, in the widest, by over 2 eV, so levels may lie further from one edge or both than is given, and one just inside the true gap may be missed."]}, "run_times": {"this_property": ["Our DFT code, r²SCAN single point (10 atoms, 100 k-points): 6 s on 4 vCPUs (Intel Xeon).", "Our DFT code, HSE06 single point with band energies (10 atoms, 4×4×4 k-mesh, bands at 1 k-point): 9 s on 16 vCPUs (AMD EPYC).", "Our DFT code, r²SCAN single point with band energies (10 atoms, 6×6×6 k-mesh, bands at 4 k-points): 5 s on 4 vCPUs (Intel Xeon).", "Our DFT code, r²SCAN DFPT Γ-point phonons, permittivity and Born charges with their ground state (10 atoms, 100 k-points, 100-point k-mesh for the density and further k-points of its own for the field's response): 9 s on 16 vCPUs (AMD EPYC).", "pydefect, finite-size charge corrections, 44 runs: 2 to 3 s each on 4 vCPUs, summing to 97 s.", "Its runs, timed or not, include those on the perfect crystal, and the semilocal search for the defect's structures."]}}